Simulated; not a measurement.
{"formula": "Y2Cr3O12", "space_group": "Fddd", "property": "Bader charges", "method": {"name": "r²SCAN, with Bader's analysis of the density", "program": "our DFT code", "known_error": "In our tests on over 100 crystals, our DFT code's and VASP's mean charges of an element differed by 0.01 e in the median, and by about 0.3 e at most, in perchlorates, where our DFT code's match a calculation with all the electrons."}, "notes": ["Sites are numbered by element in the order of the structure's list, and are given only where an element's atoms differ by 0.05 e or more.", "A Bader charge is not an oxidation state: in a salt it's usually smaller, and in an alloy it also counts how the atoms share the space.", "Our own script averages the atoms' charges, and gives any maximum of the density on a bond between two like atoms of a non-metal or metalloid to those atoms.", "The remaining notes are on the crystal's structure and ground state.", "The gap in r²SCAN is typically 20 to 30% too narrow, by our tests."], "caution": "The crystal's structure or ground state is in some doubt; see the notes after the results.", "values": {"mean_charges_e": {"Y": 2.33, "Cr": 2.2, "O": -0.94}, "charges_of_unlike_sites_e": {"Cr1": 2.25, "Cr2": 2.18, "O1": -0.94, "O2": -0.83, "O3": -1.05}, "mean_basin_volumes_Å3": {"Y": 12.2, "Cr": 7.0, "O": 15.8}}, "structure": {"origin_choice": 2, "cell": {"a": 6.214, "b": 10.085, "c": 30.185}, "sites": [["Y", "16g", 0.125, 0.125, 0.2949], ["Cr", "8a", 0.125, 0.125, 0.125], ["Cr", "16g", 0.125, 0.125, 0.4607], ["O", "32h", 0.0246, 0.2808, 0.3434], ["O", "32h", 0.0349, 0.2867, 0.6807], ["O", "32h", 0.0451, 0.2837, 0.0092]], "relaxed_in": "r²SCAN", "starting_structure": "a calculated one from the Materials Project"}, "ground_state": {"method": "r²SCAN", "program": "our DFT code", "energy_above_hull_meV_per_atom": 13, "magnetic_order": "none"}, "notes_on_the_results": {"notes": ["The remaining notes are on the crystal's structure and ground state.", "The crystal lies 13 meV per atom above another structure of this formula, one built by analogy with a form of Y₂Mo₃O₁₂, in space group Pba2."]}, "run_times": {"this_property": ["Our DFT code, r²SCAN single point with Bader charges (34 atoms, 80 k-points): 22 s on 16 vCPUs (AMD EPYC)."]}}